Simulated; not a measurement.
{"formula": "Au2SCl2", "space_group": "P-1", "property": "electric field gradients and quadrupole couplings", "method": {"name": "r²SCAN+rVV10", "program": "dft", "known_error": "These runs use's own PAW data, which differ from the ground state's."}, "notes": ["The gradients are for atoms at rest. Vzz is the tensor's principal value of largest size. A coupling is the size of eQVzz/h, for the isotope's tabulated quadrupole moment Q (Stone, IAEA, INDC(NDS)-0833, 2021). A site's number counts its element's sites in the structure's order.", "Spin–orbit coupling is left out, which can move the gradients at and beside Au. In our tests it moved some heavy elements' by next to nothing, and Bi's in Bi₂Se₃ by over half."], "caution": "Some of these results are doubtful; see the notes after them.", "values": {"sites": {"Au1": {"Vzz_1e21_V_per_m2": -19.7, "asymmetry": 0.47, "Vzz_axis": "along its bonds to Cl and S", "isotope": "197Au", "quadrupole_coupling_size_MHz": 261, "highest_NQR_line_MHz": 135}, "Au2": {"Vzz_1e21_V_per_m2": -31.1, "asymmetry": 0.29, "Vzz_axis": "along its bonds to Cl and S", "isotope": "197Au", "quadrupole_coupling_size_MHz": 411, "highest_NQR_line_MHz": 208}, "S": {"Vzz_1e21_V_per_m2": 10.9, "asymmetry": 0.57, "isotope": "33S", "quadrupole_coupling_size_MHz": 18.3, "highest_NQR_line_MHz": 9.63}, "Cl1": {"Vzz_1e21_V_per_m2": 15.7, "asymmetry": 0.82, "isotope": "35Cl", "quadrupole_coupling_size_MHz": 31.1, "highest_NQR_line_MHz": 17.2}, "Cl2": {"Vzz_1e21_V_per_m2": -16.9, "asymmetry": 0.52, "isotope": "35Cl", "quadrupole_coupling_size_MHz": 33.4, "highest_NQR_line_MHz": 17.5}}}, "structure": {"cell": {"a": 3.554, "b": 7.143, "c": 9.097, "alpha": 83.76, "beta": 78.68, "gamma": 79.69}, "sites": [["Au", "2i", 0.0806, 0.3658, 0.3312], ["Au", "2i", 0.2347, 0.7427, 0.9946], ["S", "2i", 0.4037, 0.5061, 0.8274], ["Cl", "2i", 0.0622, 0.9616, 0.1816], ["Cl", "2i", 0.4242, 0.7637, 0.5023]], "relaxed_in": "r²SCAN+rVV10", "starting_structure": "a calculated one from the Alexandria database"}, "ground_state": {"method": "r²SCAN+rVV10", "program": "dft", "energy_above_hull_meV_per_atom": 0, "magnetic_order": "none"}, "notes_on_the_results": {"notes": ["By Löwdin's projections in the DFT code, Au1's d orbitals hold 9.46 electrons, and dxy + dx²−y² − (dxz + dyz)/2 − dz² is +0.22, with z along the axis of Vzz; Au2's d orbitals hold 9.53 electrons, and dxy + dx²−y² − (dxz + dyz)/2 − dz² is +0.24, with z along the axis of Vzz. These counts move charge from anions to cations, so they compare only between sites with like neighbours, and to about 0.03 electron. A positive imbalance makes Vzz more positive, but uneven p orbitals, which aren't counted, often outweigh it.", "The gradient at Au1 and Au2 is less sure than the known error says. Those of linear gold(I) were 11 to 38% too small, and those of square-planar gold(III) up to 1.9 mm/s off, most of all where the measured one is near zero.", "Where the asymmetry is near 1, Vzz's sign and axis say little.", "The remaining notes are on the crystal's structure and ground state.", "In r²SCAN+rVV10, a gap as narrow as this crystal's is often half the real one, or less."]}, "run_times": {"this_property": ["r²SCAN+rVV10 single point with electric field gradients (10 atoms, 198 k-points): 45 s on 4 vCPUs (Intel Xeon).", "r²SCAN+rVV10 single point (10 atoms, 198 k-points): 8 s on 16 vCPUs (AMD EPYC).", "Together these used 5.1 vCPU-minutes."]}}